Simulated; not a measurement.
{"formula": "In3GaP4", "space_group": "P-43m", "property": "point defect", "of": {"defect": "Si on Ga's site"}, "method": {"name": "HSE06 supercell at one k-point, with the atoms held where r²SCAN left them after a search in PBEsol, and corrected for its size", "program": "VASP 6.6.1, with our DFT code for the band gap and the permittivities, and pydefect 0.10.1 for the correction", "known_error": "Twenty donors' levels were 0.13 eV from measured ones on average, but the eight deeper than 0.1 eV were 0.3 off and the worst 1.2."}, "notes": ["Charges from +1 to −1 were calculated, in a supercell of 48 atoms whose images lie 10.0 Å apart. There, at one mean-value k-point, away from Γ, VASP relaxed nine defect structures with PBEsol, and then, with r²SCAN, the best at each charge that the defect held. A relaxation stops, often at its first step in the second functional, once it is predicted to gain under 4 meV more in the first or 8 meV in the second, and that gain is counted. One that runs out of steps may have up to 50 meV left. The size correction (after Kumagai and Oba) uses a static permittivity of 12.5.", "A DX centre isn't ruled out, since the search has missed that deep state of charge −1 in other such donors. Only the nearest neighbours are listed, so longer bonds may be left out.", "A shallow level's depth isn't the hybrid's own, since the model takes its mass and permittivity from the study in r²SCAN.", "The remaining notes are on the crystal's structure and ground state.", "The gap in r²SCAN is typically 20 to 30% too narrow, by our tests."], "caution": "Some of these results are doubtful; see the notes after them.", "structure": {"cell": {"a": 5.792}, "sites": [["In", "3c", 0, 0.5, 0.5], ["Ga", "1a", 0, 0, 0], ["P", "4e", 0.2388, 0.2388, 0.2388]], "relaxed_in": "r²SCAN", "starting_structure": "a calculated one from the Alexandria database"}, "values": {"host_band_gap_eV": 1.57, "stable_charges": [1, 0], "transition_levels": [{"charges": "+1/0", "above_valence_band_eV": 1.57, "below_conduction_band_eV": 0.0, "kind": "shallow donor"}]}, "ground_state": {"method": "r²SCAN", "program": "our DFT code", "energy_above_hull_meV_per_atom": 19, "magnetic_order": "none"}, "notes_on_the_results": {"notes": ["VASP then ran HSE06 on two of the defect's structures and on the perfect cell, with the atoms held. Those are the states that were stable in r²SCAN or might become so, and the hybrid hasn't tested any other charge. The valence-band top is the perfect cell's highest level, moved by r²SCAN's step from its k-point to the true top, and the gap of 1.6 eV is HSE06's by our DFT code.", "As the Fermi level rises through the gap, the defect's charge goes from +1 to 0. (+1/0) is shallow: no deeper state of its electron was found, and a hydrogen-like model with a calculated band mass of 0.11 free-electron masses binds it by under 0.01 eV. No negative state was found to be stable in the gap.", "Counting from the valence-band top, the study from r²SCAN's energies, in the same gap, has (+1/0) shallow, under 0.01 eV from the conduction-band bottom by a hydrogen-like model.", "At a charge of +1, it has 4 P at 2.30 Å, where Ga had 4 P at 2.40 Å.", "In HSE06 some of the charge is in a band at a charge of 0, so that state is left out.", "These further numbers aren't settled. A state at a charge of 0 isn't counted, since some of the charge is in a band. If it is counted, then by HSE06's own states, at +1 and 0, (+1/0) lies 0.57 eV inside the conduction band. The energy of so spread an electron depends on the cell. At its one k-point, the perfect crystal's lowest empty level lies 1.04 eV above the conduction-band bottom, and the electron gains up to 0.11 eV by exchange with itself."]}, "run_times": {"this_property": ["Our DFT code, r²SCAN single point (8 atoms, 54 k-points): 4 s on 4 vCPUs (Intel Xeon 6975P-C).", "Our DFT code, HSE06 single point with band energies (8 atoms, 5×5×5 k-mesh, bands at 2 k-points): 37 s on 16 vCPUs (AMD EPYC).", "Our DFT code, r²SCAN single point with band energies (8 atoms, 5×5×5 k-mesh, bands at 4 k-points): 7 s on 4 vCPUs (AMD EPYC).", "Our DFT code, r²SCAN DFPT Γ-point phonons, permittivity and Born charges with their ground state (8 atoms, 108 k-points, 500-point k-mesh for the density and further k-points of its own for the field's response): 28 s on 16 vCPUs (AMD EPYC).", "pydefect, finite-size charge corrections, 9 runs: 2 s each on 4 vCPUs (AMD EPYC), summing to 18 s.", "Its runs, timed or not, include those on the perfect crystal, and the semilocal search for the defect's structures."]}}